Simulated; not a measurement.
{"property": "migration barrier of a dopant or an impurity", "host": "Si3N4", "host_structure": "β-phase", "guest": "Sb", "defect": "interstitial Sb", "charge": 1, "unpaired_electrons": 0, "choice_of_charge": "A rough first look in r²SCAN tried the charges +5, +3, +1 and −1, and set aside +5, for which it had no lowest form that held its carriers. This one was taken as the lowest of the rest over part of the gap. It needn't be the stable one at a given Fermi level.", "definition": "The highest point of the lowest path that was found on which the guest can travel without end in at least one direction, counted from the defect's lowest form (a form is a relaxed local minimum), at a fixed charge and spin. As for diffusion in equilibrium, the path needn't pass through that form, though a guest that starts there has to get out of it first. The guest may take a host atom's site while that atom stays beside it (within 3.3 Å for the lowest form, unless the path has a lower one, and about 4.3 Å on the way, or 0.3 Å more in the larger cell). It leaves out the energy to form the defect, and any trapping at others.", "method": "Plane-wave PAW DFT in our DFT code, on the host's r²SCAN lattice, with the supercell fixed and all atoms free. Forms were relaxed from many starts and joined by climbing-image elastic bands, in r²SCAN at 420 eV, in 126 sites with one mean-value k-point. The search then went on from its low forms and hops in 280 sites with the Γ point. In all it took 89 relaxations and 62 bands in r²SCAN. r²SCAN's barrier is from single points on the deciding structures, at 520 eV with one mean-value k-point. HSE06's adds to each of those the change from r²SCAN to HSE06 in the 126-site cell, where both relaxed the forms and the bands. HSE06 had no search of its own. The barrier has no spin polarisation. Single points at 420 eV, with the searches' k-points, then tested the lowest form and the highest saddle against r²SCAN's triplet and, if that lay under 2.5 eV above, against a start with opposite spins. Warnings about magnetism can come from those. A charged cell has a uniform background, and no correction, which would nearly cancel in a barrier. There is no zero-point, thermal, spin–orbit or added dispersion term.", "known_errors": "Against measured barriers of interstitials, r²SCAN missed 13 in covalent semiconductors, mostly silicon, by 0.11 eV on average (at worst 0.75 too low); 5 of H, Li and He in TiO₂, SnO₂ and In₂O₃ by 0.42 eV on average (at worst 1.15 too low); and 10 loosely measured ones, most in nitrides, by 0.43 eV on average (at worst 1.15 too low). HSE06 did about as well. None was of a halogen or in HfO₂, ZrO₂ or Al₂O₃, and a measured barrier can include trapping or be along a harder direction. The search can miss a lower form or path. A second one, with other random starts and twice the effort, moved 3 of 97 barriers by over 0.1 eV. VASP, on the same structures, came within 0.02 eV of 18 r²SCAN barriers of closed-shell defects in hosts with a gap, on average, and 0.11 at worst.", "migration_barrier_eV": {"r2SCAN": 0.09, "HSE06": 0.1}, "r2SCAN_barrier_is_for_travel": "along [0 0 1]", "directions": {"about": "These are r²SCAN's as relaxed, and those by extent count from form A. Directions and planes are in the conventional cell, and stand for their equivalents, which together may span more dimensions than one path does. All but the lowest had a lighter search, and so are upper bounds.", "r2SCAN_barriers_by_extent_of_travel_eV": {"along [0 0 1]": 0.09}}, "path": {"about": "Structures and energies here are r²SCAN's as relaxed, before the final single points, and energies count from form A. A letter stands for all of a form's copies by symmetry, and a hop may be taken either way. Up to five of the lowest forms are listed, with those on the path. Other atoms than those named may lie well off their sites.", "forms": {"A": {"r2SCAN_energy_eV": 0.0, "is": "Sb between the sites. Nearest to the guest are 6 N at 2.56 to 2.57 Å and at least 6 Si at 2.88 Å."}, "B": {"r2SCAN_energy_eV": 4.95, "is": "Sb 0.4 Å from a site of Si, with a displaced Si atom 2.6 Å from it. Nearest to the guest are 4 N at 1.96 to 2.07 Å."}, "C": {"r2SCAN_energy_eV": 4.99, "is": "Sb 0.6 Å from a site of Si, with a displaced Si atom 2.8 Å from it. Nearest to the guest are 2 N at 1.95 to 2.01 Å and 2 N at 2.32 to 2.43 Å."}, "D": {"r2SCAN_energy_eV": 5.02, "is": "Sb between the sites, with a displaced Si atom 3.2 Å from it. Nearest to the guest are 3 N at 2.03 to 2.20 Å."}, "E": {"r2SCAN_energy_eV": 5.08, "is": "Sb on a site of Si, with a displaced Si atom 2.5 Å from it. Nearest to the guest are 4 N at 1.97 to 2.14 Å and 1 Si at 2.46 Å."}}, "hops": [{"hop": 1, "between": ["A", "A"], "largest_moves": "Sb by 1.5 Å", "r2SCAN_energies_along_it_eV": [0.0, 0.08, 0.09, 0.08, 0.0], "is_the_highest": true}], "a_sequence_of_hops_that_repeats": [1], "at_the_highest_saddle": "Nearest to the guest are 3 N at 2.43 Å, 3 Si at 2.84 Å and at least 6 N at 2.90 Å."}, "r2SCAN_as_relaxed_by_sites_in_the_supercell_eV": {"126": 0.08, "280": 0.09, "126, for the larger cell's form and saddle": 0.08}, "structures": {"about": "The cells are the host's r²SCAN ones. The atoms are those within 4.5 Å of the guest, in Å from it, as r²SCAN relaxed them. The saddle needn't lie beside the lowest form.", "space_group": "P6_3/m (176)", "conventional_cell_ang": [[7.605, 0.0, 0.0], [-3.803, 6.587, 0.0], [0.0, 0.0, 2.906]], "supercell_ang": [[0.0, 0.0, 14.528], [15.211, 0.0, 0.0], [-7.606, 13.173, 0.0]], "lowest_form": ["Sb 0.00 0.00 0.00", "N 1.07 -2.23 -0.69", "N -2.46 0.19 -0.69", "N 1.39 2.04 -0.69", "N -1.07 2.23 0.70", "N 2.46 -0.19 0.70", "N -1.40 -2.04 0.70", "Si -0.24 2.77 -0.75", "Si 2.52 -1.18 -0.75", "Si 0.24 -2.77 0.76", "Si -2.28 -1.59 -0.75", "Si -2.52 1.18 0.76", "Si 2.28 1.59 0.76", "N -1.05 2.22 -2.18", "N -1.40 -2.02 -2.18", "N 2.45 -0.20 -2.18", "N 1.40 2.02 2.19", "N 1.05 -2.22 2.19", "N -2.45 0.20 2.19", "Si 0.21 -2.69 -2.17", "Si -2.43 1.16 -2.17", "Si 2.22 1.53 -2.17", "Si -0.21 2.69 2.18", "Si 2.43 -1.16 2.18", "Si -2.22 -1.53 2.18", "N 1.01 -2.16 -3.61", "N -2.38 0.20 -3.61", "N 1.37 1.96 -3.61", "N -1.01 2.16 3.62", "N 2.38 -0.20 3.62", "N -1.37 -1.96 3.62"], "highest_saddle": ["Sb 0.00 0.00 0.00", "N 2.42 -0.17 0.00", "N -1.36 -2.01 0.00", "N -1.06 2.18 0.00", "Si 0.26 -2.82 0.00", "Si -2.58 1.19 0.00", "Si 2.32 1.64 0.00", "N 1.08 -2.27 1.43", "N -2.51 0.20 1.43", "N 1.43 2.07 1.43", "N 1.43 2.07 -1.43", "N 1.08 -2.27 -1.43", "N -2.51 0.20 -1.43", "Si -0.21 2.71 1.47", "Si -2.24 -1.54 1.47", "Si 2.45 -1.17 1.47", "Si -2.24 -1.54 -1.47", "Si 2.45 -1.17 -1.47", "Si -0.21 2.71 -1.47", "N 2.38 -0.20 2.90", "N -1.01 2.16 2.90", "N -1.36 -1.96 2.90", "N -1.36 -1.96 -2.90", "N 2.38 -0.20 -2.90", "N -1.01 2.16 -2.90", "Si -2.43 1.15 2.90", "Si 0.22 -2.69 2.90", "Si 2.22 1.53 2.90", "Si 2.22 1.53 -2.91", "Si 0.22 -2.69 -2.91", "Si -2.43 1.15 -2.91", "N -3.88 2.25 0.00", "N 3.89 2.23 0.00", "N -0.01 -4.48 0.00"]}, "warnings_in_any_run_including_those_set_aside": {"cutoff_below_recommended": "The cutoff of 420 eV is below the recommended 500 eV.", "barrier_in_doubt": "The path is highest at an end point, so it has no barrier, to the accuracy of force_tolerance.", "neb_end_point": "The last end point is at least 0.083 eV higher than another geometry on the same side of the energy maximum, so the barrier from this end point is underestimated.", "lost_moment": "An atom or the cell lost its initial magnetic moment."}, "run_times": ["a first look at one charge, with several r²SCAN relaxations side by side, in our DFT code (127 atoms): 394 s on 16 vCPUs (AMD EPYC).", "a stretch of the search, which is many r²SCAN relaxations and elastic bands, in our DFT code, 3 runs (127 to 281 atoms): 877 to 6,576 s each on 16 vCPUs (AMD EPYC).", "r²SCAN single point, in our DFT code, 2 runs (127 atoms): 33 to 36 s each on 16 vCPUs (AMD EPYC).", "r²SCAN single point, at the higher cutoff and on the finer mesh, in our DFT code, 2 runs (281 atoms): 35 to 47 s each on 16 vCPUs (AMD EPYC).", "relaxations in r²SCAN and then in HSE06, in our DFT code (127 atoms): 110 s on 16 vCPUs (AMD EPYC).", "elastic bands in r²SCAN and then in HSE06, with their ends' relaxations, in our DFT code (127 atoms): 262 s on 16 vCPUs (AMD EPYC).", "HSE06 single point, in our DFT code (127 atoms): 57 s on 16 vCPUs (AMD EPYC).", "r²SCAN single points that test a closed shell against spin-polarised states, in our DFT code (281 atoms): 169 s on 16 vCPUs (AMD EPYC).", "r²SCAN and HSE06 single points that test a closed shell against spin-polarised states, in our DFT code, 2 runs (127 atoms): 374 to 422 s each on 16 vCPUs (AMD EPYC)."]}